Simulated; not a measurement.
{"formula": "NiSnF4", "space_group": "C2/c", "property": "relaxed structure and formation energy", "method": {"name": "r²SCAN+U (U = 2.4 eV on Ni)", "program": "dft", "known_error": "On oxides and halides with a U in our tests, it missed measured formation enthalpies by 0.03 eV per atom and volumes by 1% on average. Its competing phases and elements may have used any of our builds. Put on one zero, their energies agreed within 0.13 meV per atom in nine of ten, but about one magnetic run in fifty ended in another state."}, "notes": ["A learned potential took the relaxation's first steps, and DFT finished it. No distortion of lower symmetry was looked for, except any that an order of spins or orbitals brings, so the crystal may be unstable against one.", "The values with spin–orbit coupling rest on a further run, with no atom moved and the spins started along c. All the others leave it out.", "The hull is built from a list of measured and predicted phases of these elements, in the same method. Most of those were relaxed by a learned potential and then loosely by DFT, which in a few left the potential's cell as it was.", "The energies of the metals with a U, and of O₂, F₂ and Cl₂, each have a shift that is fitted to measured formation enthalpies.", "In our tests on fluorides of Cr and Co, the method favoured the metal's higher valence by about 0.2 eV per metal atom, which bears on the energy above the hull.", "A label such as F1 counts that element's sites, in the structure's order.", "The formation energy is relative to Ni's fitted energy, grey Sn and F₂'s fitted energy.", "Its gap is called direct or indirect in the zone of the magnetic cell, which is twice as large as the crystal's primitive cell and folds its bands.", "In our tests on five chlorides and bromides, the gap in r²SCAN with a U was up to 1.5 eV too narrow. We have tested no fluoride, whose gap may be several eV too narrow.", "r²SCAN+U can choose the wrong magnetic order, or give one to a crystal that really has none."], "caution": "Some of these results are doubtful; see the notes after them.", "values": {"formation_energy_eV_per_atom": -2.285, "energy_above_hull_meV_per_atom": 80, "band_gap_eV": 4.1, "gap_is_direct": false, "least_direct_gap_eV": 4.17, "density_g_per_cm3": 4.45, "volume_Å3_per_atom": 15.75, "magnetic_order": "antiferromagnetic", "kind_of_order_is_decided_in_this_method": false, "net_moment_μB_per_formula_unit": 0.0, "formation_energy_with_spin_orbit_eV_per_atom": -2.278, "band_gap_with_spin_orbit_eV": 4.06, "dimensions_of_bonding": 2, "is_polar": false, "nearest_neighbours_Å": {"Ni–F": 1.99, "Sn–F": 2.17}, "neighbours": {"Ni": "6 F (4 at 1.99 and 2 at 2.05 Å) [NiF₆ octahedron, angles 84 to 101°]", "Sn": "4 F (2 at 2.17 and 2 at 2.42 Å) [SnF₄, all to one side, with angles of 65, 81, 92 and 131°; 2 more F at 2.90 Å]", "F1": "2 Ni at 1.99 Å (96° apart)", "F2": "1 Ni at 2.05 Å and 2 Sn at 2.17 and 2.42 Å"}, "shortest_distances_of_other_pairs_Å": {"Ni–Ni": 2.95, "Ni–Sn": 3.63, "Sn–Sn": 3.87}, "lowest_mixture_of_other_formulas": [{"formula": "NiF2", "space_group": "P4_2/mnm", "share_of_atoms": 0.5, "formation_energy_eV_per_atom": -2.309, "structure_is_from": "the Materials Project"}, {"formula": "SnF2", "space_group": "Pbcn", "share_of_atoms": 0.5, "formation_energy_eV_per_atom": -2.42, "structure_is_from": "our own calculations"}], "energy_above_that_mixture_meV_per_atom": 80}, "structure": {"cell": {"a": 6.77, "b": 10.074, "c": 5.892, "beta": 109.81}, "sites": [["Ni", "4e", 0, -0.0063, 0.25], ["Sn", "4e", 0, 0.6248, 0.25], ["F", "8f", 0.0255, 0.1315, 0.0197], ["F", "8f", 0.1805, 0.5248, 0.6394]], "relaxed_in": "r²SCAN+U (U = 2.4 eV on Ni)", "before_relaxation": {"source": "a calculated one from the Alexandria database", "space_group": "C2/c", "cell": {"a": 7.367, "b": 9.551, "c": 6.063, "beta": 114.84}, "sites": [["Ni", "4e", 0, 0.0074, 0.25], ["Sn", "4e", 0, 0.6288, 0.25], ["F", "8f", 0.0172, 0.1409, 0.001], ["F", "8f", 0.1943, 0.4937, 0.5902]]}}, "notes_on_the_results": {"notes": ["The crystal's relaxation moved far from the starting structure.", "Through its 6 F, Ni shares edges with 2 Ni, and corners with 4 Sn. Through its 4 F, Sn shares edges with 2 Sn, and corners with 4 Ni.", "The strongest bonds, judged by their lengths, form layers, and the shortest contact between those is Sn–F at 2.90 Å.", "Another structure of this formula, one from Alexandria in space group P-1, lies 58 meV per atom below the crystal. That structure has a formation energy of −2.342 eV per atom and 13.3 Å³ per atom, and is listed with 12 atoms in its primitive cell. On its own mesh of k-points, that structure's gap is 3.4 eV in r²SCAN+U (a full calculation may find another magnetic order, and a gap that differs by about 1 eV).", "The SnF₂ in the mixture lies 4 meV per atom below a measured form, which is in space group C2/c (COD 1523455).", "The magnetic order is undecided, since the lowest states are too close to rank with confidence.", "Occupations of the d shells' natural orbitals, out of 1 for each spin, with U = 2.4 eV on Ni: Ni, majority 1.00 × 5 and minority 1.00 × 3, 0.12, 0.09."]}, "run_times": {"relaxation_and_ground_state": ["The learned potential PET-OMat, first guess at the structure, which DFT may not use (12 atoms): 10 s on 4 vCPUs (AMD EPYC).", "r²SCAN+U single point, 16 runs: from 7 s (12 atoms, 36 k-points, light settings) to 31 s (12 atoms, 100 k-points, spin-polarised, light settings) on 4 vCPUs (AMD EPYC), summing to 3.9 min.", "r²SCAN+U single point, 15 runs (spin-polarised, light settings): from 6 s (24 atoms, 18 k-points) to 17 s (24 atoms, 64 k-points) on 16 vCPUs (AMD EPYC), summing to 2.4 min.", "r²SCAN+U relaxation, 10 runs (spin-polarised): from 7 s (12 atoms, 60 k-points, 2 steps) to 42 s (24 atoms, 126 k-points, 2 steps) on 16 vCPUs, summing to 3.6 min.", "r²SCAN+U single point with band energies, 4 runs (24 atoms, spin-polarised): from 17 s (24 k-points, bands at 16 k-points) to 59 s (126 k-points, bands at 109 k-points) on 16 vCPUs (AMD EPYC), summing to 2.4 min.", "r²SCAN+U+SOC single point with band energies (24 atoms, 24 k-points, bands at 16 k-points): 46 s on 16 vCPUs (AMD EPYC).", "Together these used 2.7 vCPU-hours."]}}